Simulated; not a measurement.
{"formula": "Sr4Al6CrO16", "space_group": "I-4m2", "property": "relaxed structure and formation energy", "method": {"name": "r²SCAN", "program": "dft", "known_error": "On oxides and halides in our tests, it missed measured formation enthalpies by 0.07 eV per atom and volumes by 1% on average. Its competing phases and elements may have used any of our builds. Put on one zero, their energies agreed within 0.13 meV per atom in nine of ten, but about one magnetic run in fifty ended in another state."}, "notes": ["The hull is built from a list of measured and predicted phases of these elements, in the same method. Most of those were relaxed by a learned potential and then loosely by DFT, which in a few left the potential's cell as it was.", "In our tests the cohesive energies of 22 transition metals missed by 0.4 eV per atom on average, and a compound carries its elements' errors in proportion.", "A label such as Al1 counts that element's sites, in the structure's order.", "The relaxed crystal is itself among the listed phases, one from the Materials Project.", "In a chromate or an alkali metal's vanadate, the gap in r²SCAN can be too wide, as four were by 15 to 23% in our tests."], "caution": "Some of these results are doubtful; see the notes after them.", "structure": {"cell": {"a": 9.402, "c": 9.552}, "sites": [["Sr", "8g", 0.2435, 0.2435, 0], ["Al", "2a", 0, 0, 0], ["Al", "2b", 0, 0, 0.5], ["Al", "8i", 0.2485, 0, 0.2532], ["Cr", "2c", 0, 0.5, 0.25], ["O", "8h", 0.3388, 0.8388, 0.25], ["O", "8i", 0.1553, 0, 0.0966], ["O", "8i", 0.1635, 0, 0.4145], ["O", "8i", 0.3572, 0, 0.8507]], "relaxed_in": "r²SCAN", "before_relaxation": {"source": "a calculated one from the Materials Project", "space_group": "I-4m2", "cell": {"a": 9.531, "c": 9.573}, "sites": [["Sr", "8g", 0.2439, 0.2439, 0], ["Al", "2a", 0, 0, 0], ["Al", "2b", 0, 0, 0.5], ["Al", "8i", 0.2495, 0, 0.2521], ["Cr", "2c", 0, 0.5, 0.25], ["O", "8h", 0.3398, 0.8398, 0.25], ["O", "8i", 0.1567, 0, 0.0944], ["O", "8i", 0.1621, 0, 0.4129], ["O", "8i", 0.3571, 0, 0.852]]}}, "values": {"formation_energy_eV_per_atom": -3.147, "energy_above_hull_meV_per_atom": 8, "cohesive_energy_eV_per_atom": 6.02, "band_gap_eV": 2.81, "gap_is_direct": true, "least_direct_gap_eV": 2.81, "density_g_per_cm3": 3.23, "volume_Å3_per_atom": 15.63, "magnetic_order": "none", "dimensions_of_bonding": 3, "is_polar": false, "nearest_neighbours_Å": {"Cr–O": 1.65, "Al–O": 1.73, "Sr–O": 2.6}, "neighbours": {"Sr": "8 O at 2.60 to 2.90 Å", "Al1, Al2 and Al3": "4 O at 1.73 to 1.74 Å [AlO₄ tetrahedron, angles 103 to 124°]", "Cr": "4 O at 1.65 Å [CrO₄ tetrahedron]", "O1, O2 and O3": "2 Al at 1.73 to 1.74 Å (145 to 153° apart) and 2 Sr at 2.60 to 2.69 Å", "O4": "1 Cr at 1.65 Å and 2 Sr at 2.90 Å"}, "shortest_distances_of_other_pairs_Å": {"Sr–Al": 3.24, "Al–Al": 3.32}, "lowest_mixture_of_other_formulas": [{"formula": "SrAl2O4", "space_group": "P2_1", "share_of_atoms": 0.778, "formation_energy_eV_per_atom": -3.323, "structure_is_from": "the Materials Project"}, {"formula": "SrCrO4", "space_group": "P2_1/c", "share_of_atoms": 0.222, "formation_energy_eV_per_atom": -2.553, "structure_is_from": "the Materials Project"}], "energy_above_that_mixture_meV_per_atom": 5}, "measured": ["Measured on Sr4Al6CrO16 (Pna21): volume 15.52 Å³/atom (diffraction)."], "notes_on_the_results": {"notes": ["A learned potential took the relaxation's first steps, and DFT finished it. Its relaxation looked for no distortion of lower symmetry, except any that an order of spins or orbitals brings. A separate calculation of its harmonic phonons, in the same method, gave an imaginary mode. That may mean that the crystal would distort at 0 K. These values are for the structure as given.", "Through its 8 O, Sr shares edges with 2 Sr and 6 Al, and corners with 4 Sr and 2 Cr. Through its 4 O, each Al shares edges with 4 Sr, and corners with 4 Al (Al–O–Al 145 to 153°). Through its 4 O, Cr shares corners with 8 Sr.", "The formation energy is relative to fcc Sr (ferromagnetic in r²SCAN, unlike the real metal; the moments lower that metal by about 8 meV per Sr atom), fcc Al, antiferromagnetic bcc Cr and O₂ molecules.", "The crystal lies 8 meV per atom above another structure of this formula, in space group Pna2_1. That structure has a formation energy of −3.155 eV per atom and 15.6 Å³ per atom, and is listed with 108 atoms in its primitive cell. On its own mesh of k-points, that structure's gap is 2.4 eV in r²SCAN. The Materials Project or the COD lists a sample in that space group.", "No moments survive from a start with parallel spins.", "The band gap is direct, at Γ."]}, "run_times": {"relaxation_and_ground_state": ["The learned potential PET-OMat, first guess at the structure, which DFT may not use (27 atoms): 11 s on 4 vCPUs (AMD EPYC).", "r²SCAN single point, 2 runs (27 atoms): 29 s (3×3×3 k-mesh, spin-polarised) and 34 s (5×5×5 k-mesh) on 4 vCPUs (AMD EPYC).", "r²SCAN relaxation (27 atoms, 3×3×3 k-mesh, 4 steps): 10 s on 16 vCPUs (AMD EPYC).", "r²SCAN single point with band energies (27 atoms, 3×3×3 k-mesh, bands at 37 k-points): 15 s on 16 vCPUs (AMD EPYC).", "r²SCAN single point with band energies (27 atoms, 3×3×3 k-mesh, bands at 3 k-points): 17 s on 4 vCPUs (AMD EPYC).", "Together these used 13 vCPU-minutes."]}}